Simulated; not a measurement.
{"material": "amorphous SiO₂", "defect": "Ni in place of Si", "method": "These results are calculated by density functional theory, in the hybrid HSE06 unless a key names another functional. The film is modelled by 6 periodic cells, with no surface, which were chosen from 12 for a low energy, a wide gap and few dangling bonds. First the learned potential PET-MAD-S 1.6 quenched them from the melt at about 80 K/ps, with springs to keep hot anions from pairing. r²SCAN then aged each by keeping whichever of over 100 local disturbances lowered it, and r²SCAN+rVV10 relaxed it to zero stress. Plain r²SCAN then relaxed its atoms once more. Each site is a random Si atom of a cell. The film only relaxes about the defect, and isn't melted or annealed with it, so an impurity that was there during growth may be bonded otherwise. Our plane-wave PAW DFT code relaxed each charge at fixed volume and spin, first in r²SCAN (500 eV) from distorted starts and from the neighbouring charges' structures, and then in HSE06 (450 eV) from the best of those, at the k-point (¼, ¼, ¼), with Γ too for the band edges. Spin–orbit coupling and zero-point motion are left out. Charged cells have Kumagai and Oba's correction, and vertical levels that of Gake et al., both in our own code, with the film's dielectric constants from perturbation theory in r²SCAN, at Γ in one to three of its cells.", "known_error": "In our tests, mostly on vacancies, H and main-group guests in oxides and nitrides, a site's thermodynamic level in HSE06 moved by 0.05 eV in VASP at the same structures (root mean square), by 0.2 in a cell four times as large, and by 0.2 with 60% more starts, which moved a mean of six sites by 0.1. Most hardly moved, and a few by 1 eV or more. Those starts moved HSE06's vertical levels by 0.4 eV, and formation energies in both HSE06 and r²SCAN by 0.2, apart from two sites in Si₃N₄. Where we compared them, HSE06's gaps of such cells lay from about 1.5 eV under measured ones (SiO₂ and AlN) to about 1 over (Nb₂O₅), so whether a level near an edge is in a real film's gap isn't settled.", "check_against_measurements": "In HSE06, eleven vertical levels in amorphous oxides were 0.9 eV from measured absorption, photoemission and detrapping energies (root mean square), which misses our bar of 0.6, though an absorption also has the attraction that these leave out. The error in a change was 1.2 eV, against 2.1 for predicting none. HSE06's thermodynamic levels in two silicate glasses failed against redox potentials in melts: under 80% of pairs were in order, and changes were worse than predicting none. A melt compensates each charge and these cells don't, and the errors follow the defect's charge, by about 1 eV for each unit.", "warnings": ["Some of these results are doubtful; see the notes after them."], "definitions": "A level is the Fermi level at which two relaxed charges are equal in energy, whatever barrier lies between them. A vertical level keeps the atoms of its first charge, and has no attraction between electron and hole. Each method's edges are its own highest filled and lowest empty levels of the same cell with nothing added. They can be tail states, and they and the film's own traps can lie on the miscoordinated atoms that a fast quench leaves. U is the level at which a charge gains an electron less that at which it loses one. It is given only at sites where every carrier is on or beside the defect, and the spin on the Ni changes in both steps with no bond between anions made or broken, so its mean needn't be the difference of the mean levels. A carrier counts as spread if under about half of it lies in a sphere of 15 atoms' volume. So small a cell can't hold a shallow, hydrogen-like state. A state with no unpaired electron is spin-restricted. Each method has its own state of each charge, which is the lowest that it found, except that one with a spread carrier has to be 0.7 eV lower to count, and one with a carrier trapped elsewhere 0.5 eV. Charges that weren't tried can be lower, as the film itself can trap further carriers. A bond is any contact within 0.45 Å of the covalent radii's sum that no third atom bridges at over 80°. Formation energies have the Fermi level at the method's own valence edge, and exchange atoms with fcc Ni and Si. They leave out what the glass itself gained, where undoing the defect shows a gain. If the Ni held all the change, its formal valence would be the charge plus 4. An atom's spin or share is that in its Voronoi cell.", "charges_tried": ["+1", "0", "−1", "−2"], "charges_left_out_as_too_large_for_the_cell": ["−3"], "site": "1 of 6", "place_angstrom": [3.75, 9.9, 7.46], "bonds_of_the_Si_that_was_there_in_r2scan": "O at 1.59, O at 1.60, O at 1.61, O at 1.63 Å", "the_host_cells_atoms_by_number_of_bonds_in_r2scan": {"O": {"2": 72}, "Si": {"4": 36}}, "structure_before_relaxing_made_from_the_r2scan_host": {"lattice_angstrom": [[11.376, -0.183, 0.083], [-0.183, 11.779, 0.377], [0.083, 0.377, 11.96]], "positions_angstrom": {"O1": [1.97, 9.82, 11.91], "O2": [2.3, 9.64, 4.19], "O3": [10.48, 2.21, 10.49], "O4": [1.3, 4.61, 3.98], "O5": [5.87, 3.27, 6.01], "O6": [4.55, 8.43, 3.78], "O7": [4.61, 11.02, 4.01], "O8": [11.03, 9.3, 10.87], "O9": [1.16, 7.24, 3.78], "O10": [1.61, 10.75, 9.49], "O11": [3.93, 6.27, 11.7], "O12": [4.97, 10.13, 6.44], "O13": [10.45, 5.49, 7.13], "O14": [9.49, 6.19, 12.12], "O15": [6.29, 6.56, 4.25], "O16": [8.74, 8.62, 4.32], "O17": [3.85, 6.69, 9.14], "O18": [0.23, 9.35, 2.57], "O19": [5.28, 1.68, 1.22], "O20": [6.49, 10.69, 10.13], "O21": [9.2, 9.83, 6.56], "O22": [8.81, 4.47, 2.39], "O23": [4.32, 10.02, 8.95], "O24": [0.41, 2.1, 4.07], "O25": [6.4, 5.69, 6.76], "O26": [2.71, 11.08, 7.15], "O27": [5.01, 6.68, 1.91], "O28": [6.47, 3.86, 8.61], "O29": [10.86, 10.85, 0.69], "O30": [0.01, 9.15, 5.22], "O31": [6.12, 5.9, 10.27], "O32": [1.33, 6.48, 8.06], "O33": [1.57, 1.25, 7.79], "O34": [4.58, 4.18, 1.63], "O35": [8.68, 10.7, 11.4], "O36": [2.53, 0.57, 12.23], "O37": [7.26, 2.81, 3.79], "O38": [0.4, 1.68, 1.44], "O39": [8.39, 0.94, 9.36], "O40": [8.34, 3.88, 6.79], "O41": [9.13, 7.06, 2.36], "O42": [0.98, 3.34, 6.29], "O43": [11.14, 4.56, 11.08], "O44": [3.51, 9.99, 1.9], "O45": [5.22, 8.38, 10.73], "O46": [10.27, 3.97, 5.01], "O47": [10.62, 11.44, 3.35], "O48": [2.98, 8.46, 7.41], "O49": [6.85, 8.41, 2.46], "O50": [8.49, 4.7, 10.19], "O51": [8.59, 6.02, 5.35], "O52": [1.84, 8.19, 9.87], "O53": [10.85, 8.11, 7.69], "O54": [10.34, 6.46, 9.56], "O55": [6.0, 0.86, 5.24], "O56": [10.48, 1.89, 7.87], "O57": [2.49, 5.82, 1.98], "O58": [6.36, 3.37, 11.1], "O59": [7.77, 2.43, 1.17], "O60": [2.82, 2.29, 1.79], "O61": [9.56, 1.97, 2.91], "O62": [0.11, 10.85, 7.28], "O63": [9.08, 9.69, 2.03], "O64": [10.58, 11.65, 9.97], "O65": [0.95, 3.55, 8.92], "O66": [7.04, 0.82, 11.59], "O67": [11.23, 5.51, 2.11], "O68": [4.67, 2.54, 3.69], "O69": [4.29, 10.86, 11.42], "O70": [7.08, 10.49, 5.05], "O71": [1.66, 2.88, 11.32], "O72": [7.17, 8.11, 6.27], "Si73": [8.43, 8.43, 2.76], "Si74": [10.99, 1.27, 2.9], "Si75": [2.52, 7.44, 8.6], "Si76": [9.83, 5.47, 10.72], "Si77": [10.29, 10.69, 11.25], "Si78": [1.83, 1.63, 0.7], "Si79": [5.08, 9.95, 10.34], "Si80": [6.75, 4.14, 7.05], "Si81": [5.96, 2.37, 4.67], "Si82": [9.43, 4.84, 6.08], "Si83": [3.73, 9.78, 3.46], "Si84": [5.6, 11.08, 5.29], "Si85": [8.33, 2.94, 2.59], "Si86": [7.11, 6.62, 5.65], "Si87": [11.09, 6.58, 8.14], "Si88": [2.96, 10.51, 0.49], "Si89": [1.41, 11.43, 8.04], "Si90": [4.35, 2.66, 2.11], "Si91": [10.75, 9.39, 6.72], "Si92": [0.4, 3.38, 10.44], "Si93": [4.8, 6.82, 10.46], "Si94": [0.4, 3.55, 4.8], "Si95": [1.25, 9.54, 10.5], "Si96": [0.92, 8.83, 3.95], "Si97": [9.98, 1.26, 9.28], "Si98": [6.57, 1.88, 0.26], "Si99": [9.66, 5.68, 1.75], "Si100": [1.19, 5.85, 2.94], "Si101": [0.66, 2.57, 7.66], "Si102": [8.03, 9.31, 5.59], "Si103": [5.67, 7.51, 3.1], "Si104": [7.53, 11.69, 10.82], "Si105": [10.56, 10.31, 2.19], "Si106": [3.94, 5.63, 1.33], "Si107": [6.88, 4.48, 10.05], "Ni108": [3.75, 9.9, 7.46]}}, "gap_in_hse06_ev": 7.56, "gap_in_r2scan_ev": 6.42, "levels": [{"charges": "+1/0", "above_valence_edge_in_hse06_ev": 0.62, "below_conduction_edge_in_hse06_ev": 6.94, "above_valence_edge_in_r2scan_ev": 0.01}, {"charges": "0/−1", "above_valence_edge_in_hse06_ev": 2.17, "below_conduction_edge_in_hse06_ev": 5.39, "above_valence_edge_in_r2scan_ev": 2.02}, {"charges": "−1/−2", "above_valence_edge_in_hse06_ev": 5.22, "below_conduction_edge_in_hse06_ev": 2.34, "above_valence_edge_in_r2scan_ev": 4.65}], "vertical_levels": [{"from_charge": "+1", "to_charge": "0", "above_valence_edge_in_hse06_ev": 1.91, "below_conduction_edge_in_hse06_ev": 5.66}, {"from_charge": "0", "to_charge": "+1", "above_valence_edge_in_hse06_ev": -0.35, "below_conduction_edge_in_hse06_ev": 7.91, "notes_on_hse06": ["Here it lies within the valence band."]}, {"from_charge": "0", "to_charge": "−1", "above_valence_edge_in_hse06_ev": 3.51, "below_conduction_edge_in_hse06_ev": 4.06}, {"from_charge": "−1", "to_charge": "0", "above_valence_edge_in_hse06_ev": 1.11, "below_conduction_edge_in_hse06_ev": 6.45}, {"from_charge": "−1", "to_charge": "−2", "above_valence_edge_in_hse06_ev": 6.5, "below_conduction_edge_in_hse06_ev": 1.06}, {"from_charge": "−2", "to_charge": "−1", "above_valence_edge_in_hse06_ev": 4.01, "below_conduction_edge_in_hse06_ev": 3.56}], "u_by_charge_in_hse06_ev": {"0": 1.55, "−1": 3.05}, "states_in_hse06": [{"charge": "+1", "unpaired_electrons": 5, "carriers": "on or beside the defect", "lowest_of_the_charges_tried_at_fermi_levels": "below 0.62 eV", "formation_energy_in_r2scan_ev": 8.87, "correction_included_in_hse06_ev": 0.46, "bonds_of_the_added_Ni": "O at 1.77, O at 1.78, O at 1.85, O at 1.88 Å", "atoms_with_most_spin": [{"atom": "Ni108", "spin": 2.07}, {"atom": "O26", "spin": 0.9, "from_the_added_atom_angstrom": 1.9, "bonds": "Si at 1.71, Ni at 1.85 Å"}, {"atom": "O23", "spin": 0.84, "from_the_added_atom_angstrom": 1.9, "bonds": "Si at 1.66, Ni at 1.88 Å"}, {"atom": "O12", "spin": 0.5, "from_the_added_atom_angstrom": 1.8, "bonds": "Si at 1.65, Ni at 1.78 Å"}], "other_minima": [{"uncorrected_energy_over_this_in_hse06_ev": 0.22, "unpaired_electrons": 3}, {"uncorrected_energy_over_this_in_hse06_ev": 0.24, "unpaired_electrons": 1}, {"uncorrected_energy_over_this_in_hse06_ev": 0.34, "unpaired_electrons": 1}], "unpaired_electrons_tried_in_either_method": [1, 3, 5], "starts": {"HSE06": 9, "r²SCAN": 25}, "largest_force_ev_per_angstrom": 0.033, "relaxed_positions_of_atoms_that_moved_over_0.15_angstrom": {"O7": [4.55, 11.04, 4.25], "O12": [5.24, 10.64, 6.8], "O23": [4.14, 9.88, 9.13], "O26": [2.58, 11.07, 7.0], "O32": [1.2, 6.36, 8.26], "O37": [7.25, 3.04, 3.72], "O44": [3.48, 10.2, 2.0], "O48": [2.83, 8.23, 7.39], "O54": [10.15, 6.51, 9.53], "O55": [6.23, 1.02, 5.09], "Si75": [2.43, 7.31, 8.68], "Si81": [5.99, 2.53, 4.59], "Si84": [5.72, 11.25, 5.35], "Ni108": [3.8, 9.7, 7.29]}}, {"charge": "0", "unpaired_electrons": 2, "carriers": "on or beside the defect", "lowest_of_the_charges_tried_at_fermi_levels": "above 0.62 eV and below 2.17 eV", "formation_energy_in_r2scan_ev": 8.87, "bonds_of_the_added_Ni": "O at 1.73, O at 1.73, O at 1.73, O at 1.75 Å", "atoms_with_most_spin": [{"atom": "Ni108", "spin": 1.39}, {"atom": "O26", "spin": 0.18, "from_the_added_atom_angstrom": 1.7, "bonds": "Si at 1.64, Ni at 1.73 Å"}, {"atom": "O23", "spin": 0.17, "from_the_added_atom_angstrom": 1.7, "bonds": "Si at 1.60, Ni at 1.73 Å"}, {"atom": "O12", "spin": 0.14, "from_the_added_atom_angstrom": 1.7, "bonds": "Si at 1.63, Ni at 1.73 Å"}], "other_minima": [{"uncorrected_energy_over_this_in_hse06_ev": 0.15, "unpaired_electrons": 4}, {"uncorrected_energy_over_this_in_hse06_ev": 0.33, "unpaired_electrons": 0}], "unpaired_electrons_tried_in_either_method": [0, 2, 4], "starts": {"HSE06": 3, "r²SCAN": 15}, "largest_force_ev_per_angstrom": 0.014, "relaxed_positions_of_atoms_that_moved_over_0.15_angstrom": {"O7": [4.49, 11.02, 4.32], "O12": [5.25, 10.55, 6.87], "O23": [4.26, 9.57, 9.13], "O26": [2.68, 11.1, 6.96], "O36": [2.62, 0.66, 12.14], "O44": [3.54, 10.21, 1.99], "O45": [5.38, 8.3, 10.91], "O48": [2.71, 8.49, 7.46], "O52": [1.83, 8.16, 10.04], "O55": [6.2, 0.96, 5.15], "Si79": [5.15, 9.84, 10.43], "Si84": [5.65, 11.19, 5.43]}}, {"charge": "−1", "unpaired_electrons": 3, "carriers": "on or beside the defect", "lowest_of_the_charges_tried_at_fermi_levels": "above 2.17 eV and below 5.22 eV", "formation_energy_in_r2scan_ev": 10.9, "correction_included_in_hse06_ev": 0.37, "bonds_of_the_added_Ni": "O at 1.80, O at 1.80, O at 1.80, O at 1.82 Å", "atoms_with_most_spin": [{"atom": "Ni108", "spin": 2.2}, {"atom": "O26", "spin": 0.23, "from_the_added_atom_angstrom": 1.8, "bonds": "Si at 1.59, Ni at 1.80 Å"}, {"atom": "O48", "spin": 0.17, "from_the_added_atom_angstrom": 1.8, "bonds": "Si at 1.59, Ni at 1.82 Å"}, {"atom": "O12", "spin": 0.17, "from_the_added_atom_angstrom": 1.8, "bonds": "Si at 1.58, Ni at 1.80 Å"}], "other_minima": [{"uncorrected_energy_over_this_in_hse06_ev": 0.32, "unpaired_electrons": 1}], "unpaired_electrons_tried_in_either_method": [1, 3], "starts": {"HSE06": 2, "r²SCAN": 18}, "largest_force_ev_per_angstrom": 0.02, "relaxed_positions_of_atoms_that_moved_over_0.15_angstrom": {"O1": [2.03, 9.97, 11.82], "O2": [2.39, 9.41, 4.27], "O6": [4.55, 8.6, 3.11], "O7": [4.57, 10.96, 4.21], "O10": [1.5, 10.73, 9.33], "O12": [5.37, 10.38, 6.7], "O13": [10.37, 5.73, 6.96], "O15": [6.05, 6.83, 4.37], "O22": [8.96, 4.46, 2.28], "O23": [4.08, 10.1, 9.26], "O26": [2.7, 11.19, 6.96], "O27": [5.2, 6.41, 1.93], "O32": [1.18, 6.47, 8.17], "O34": [4.51, 4.05, 1.47], "O36": [2.54, 0.76, 11.88], "O37": [7.31, 2.98, 3.71], "O41": [9.41, 7.04, 2.38], "O43": [11.06, 4.68, 10.93], "O44": [3.12, 10.55, 2.07], "O48": [2.87, 8.33, 7.39], "O49": [7.02, 8.2, 2.33], "O51": [8.39, 5.95, 5.21], "O54": [10.09, 6.52, 9.43], "O55": [6.26, 0.9, 5.03], "O57": [2.62, 5.81, 2.14], "O62": [0.08, 10.98, 7.15], "O67": [11.38, 5.43, 1.94], "O69": [4.47, 10.77, 11.76], "O70": [7.11, 10.4, 4.87], "O71": [1.59, 3.13, 11.41], "Si73": [8.56, 8.33, 2.77], "Si76": [9.72, 5.54, 10.64], "Si87": [11.0, 6.69, 8.1], "Si88": [2.95, 10.69, 0.48], "Si89": [1.44, 11.47, 7.89], "Si99": [9.8, 5.68, 1.65]}}, {"charge": "−2", "unpaired_electrons": 2, "carriers": "on or beside the defect", "lowest_of_the_charges_tried_at_fermi_levels": "above 5.22 eV", "formation_energy_in_r2scan_ev": 15.55, "correction_included_in_hse06_ev": 1.61, "bonds_of_the_added_Ni": "O at 1.91, O at 1.91, O at 1.91, O at 1.93 Å", "atoms_with_most_spin": [{"atom": "Ni108", "spin": 1.78}], "unpaired_electrons_tried_in_either_method": [0, 2], "starts": {"HSE06": 1, "r²SCAN": 14}, "largest_force_ev_per_angstrom": 0.03, "relaxed_positions_of_atoms_that_moved_over_0.15_angstrom": {"O1": [2.03, 10.0, 11.84], "O2": [2.44, 9.39, 4.24], "O6": [4.6, 8.63, 3.05], "O7": [4.61, 10.96, 4.24], "O10": [1.53, 10.75, 9.33], "O11": [3.82, 6.34, 11.78], "O12": [5.51, 10.67, 6.79], "O13": [10.37, 5.71, 6.95], "O15": [6.03, 6.85, 4.37], "O16": [8.75, 8.44, 4.37], "O22": [9.05, 4.44, 2.21], "O23": [4.07, 9.93, 9.26], "O26": [2.7, 11.18, 6.87], "O27": [5.22, 6.4, 1.94], "O31": [5.95, 5.8, 10.34], "O32": [1.12, 6.42, 8.29], "O34": [4.53, 4.05, 1.42], "O36": [2.54, 0.78, 11.89], "O37": [7.3, 3.14, 3.66], "O41": [9.46, 7.02, 2.4], "O43": [11.03, 4.69, 10.89], "O44": [3.15, 10.59, 2.08], "O45": [5.28, 8.31, 10.86], "O48": [2.7, 8.28, 7.36], "O49": [7.07, 8.15, 2.32], "O50": [8.33, 4.71, 10.27], "O51": [8.36, 5.94, 5.22], "O54": [10.0, 6.52, 9.4], "O55": [6.43, 0.95, 4.8], "O57": [2.66, 5.78, 2.2], "O58": [6.26, 3.22, 11.01], "O59": [7.71, 2.55, 1.09], "O62": [0.08, 10.96, 7.19], "O63": [9.17, 9.62, 2.13], "O67": [11.44, 5.46, 1.89], "O69": [4.46, 10.79, 11.75], "O70": [7.13, 10.36, 4.81], "O71": [1.55, 3.14, 11.42], "Si73": [8.59, 8.3, 2.8], "Si76": [9.68, 5.55, 10.63], "Si81": [6.09, 2.47, 4.52], "Si84": [5.8, 11.17, 5.35], "Si87": [10.97, 6.67, 8.11], "Si88": [2.96, 10.71, 0.48], "Si89": [1.51, 11.43, 7.84], "Si99": [9.86, 5.7, 1.62], "Si103": [5.72, 7.53, 2.94], "Ni108": [3.92, 9.79, 7.36]}}], "notes_on_the_results": {"warnings": ["HSE06 often shares a hole between two O in silica, as at five of our six sites of Al there, where spin resonance finds it on one."]}}